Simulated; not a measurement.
{"material": "amorphous As₂₂Si₁₆Se₆₂", "nominal_atomic_percent": {"As": 22.0, "Se": 62.0, "Si": 16.0}, "how_its_cells_were_made": "A learned potential (a NEP) cooled 6 melts of about 100 atoms (starting temperature 1200 K) at 0.7 K/ps, under 0.3 GPa, and another, PET-MAD, annealed them. VASP, in r²SCAN+rVV10 without spin, then relaxed each glass's atoms and volume at 0 K. The melts were cooled under a load, which was chosen to bring six trial glasses near their measured densities. So fast a quench leaves more disorder than a real glass has, and the composition may really crystallise or unmix.", "cell": "Number 5 of 6. One cell's values scatter about the glass's.", "atoms_in_the_cell": {"As": 22, "Se": 62, "Si": 16}, "structure": {"method": "A learned potential's quench, last relaxed in r²SCAN+rVV10 by our DFT code.", "cubic_cell_side_angstrom": 14.295, "positions_angstrom": {"As": [[1.2, 0.78, 13.07], [11.47, 2.48, 2.21], [6.68, 10.77, 13.88], [8.38, 1.47, 0.06], [0.39, 4.84, 3.71], [3.76, 9.72, 1.83], [8.72, 4.98, 4.85], [3.25, 1.54, 3.81], [9.46, 11.5, 4.75], [11.89, 2.5, 12.92], [9.96, 8.27, 7.63], [12.67, 2.8, 6.29], [3.26, 3.72, 12.66], [13.88, 2.97, 9.78], [6.52, 3.85, 13.3], [10.38, 2.26, 9.47], [7.32, 5.87, 12.04], [1.11, 8.11, 3.54], [3.53, 7.92, 7.56], [10.19, 11.26, 2.38], [8.57, 8.69, 12.73], [2.31, 8.16, 9.74]], "Se": [[11.78, 4.08, 0.43], [5.5, 1.59, 2.9], [8.37, 9.35, 5.06], [7.63, 12.98, 4.2], [10.86, 6.8, 9.39], [3.3, 2.23, 8.74], [12.44, 4.43, 4.49], [8.09, 10.16, 1.73], [12.23, 4.18, 11.18], [0.26, 12.36, 7.58], [1.42, 14.24, 10.78], [0.77, 12.78, 3.74], [5.32, 9.52, 8.04], [8.13, 8.94, 10.38], [11.04, 11.7, 9.79], [1.51, 13.05, 0.03], [1.63, 5.84, 10.13], [13.18, 7.2, 12.48], [4.97, 10.74, 11.49], [5.37, 0.06, 11.15], [3.36, 7.56, 2.75], [13.1, 10.04, 5.46], [9.82, 3.63, 7.48], [0.16, 10.7, 11.52], [11.31, 9.17, 2.61], [6.49, 1.78, 6.67], [8.85, 2.64, 4.05], [14.17, 8.57, 8.73], [14.0, 6.59, 2.2], [13.59, 1.31, 1.94], [9.24, 6.34, 2.88], [7.35, 11.96, 8.66], [1.1, 6.52, 5.33], [3.76, 12.66, 8.52], [8.74, 12.89, 12.14], [13.76, 4.36, 7.78], [7.82, 4.38, 10.19], [6.3, 4.93, 4.67], [9.54, 2.27, 12.37], [10.18, 0.59, 1.3], [0.41, 1.67, 5.62], [5.47, 8.81, 0.38], [5.68, 12.67, 0.79], [2.4, 9.59, 6.18], [8.98, 0.47, 8.61], [1.08, 4.33, 13.46], [4.6, 4.9, 14.27], [12.21, 13.09, 13.25], [11.92, 13.69, 4.97], [3.44, 14.23, 5.62], [7.97, 6.89, 7.4], [4.7, 7.08, 10.61], [2.24, 7.96, 13.19], [10.73, 9.75, 13.13], [11.29, 7.2, 5.91], [3.43, 3.44, 5.32], [7.84, 3.65, 0.98], [12.49, 1.13, 9.07], [3.3, 1.59, 13.84], [4.97, 10.55, 3.78], [9.41, 6.44, 13.07], [14.01, 10.1, 0.67]], "Si": [[13.78, 0.36, 3.99], [4.22, 1.78, 6.69], [13.66, 12.24, 5.49], [5.81, 8.94, 10.21], [6.62, 2.69, 4.57], [6.54, 11.69, 2.66], [14.09, 11.82, 13.46], [0.97, 6.28, 12.28], [5.51, 12.4, 9.97], [9.09, 12.9, 9.87], [10.06, 8.02, 4.17], [3.48, 0.22, 9.84], [10.74, 11.76, 12.06], [0.21, 8.97, 13.04], [0.36, 10.07, 7.18], [9.16, 5.46, 8.72]]}}, "density": {"method": "The volume that VASP's r²SCAN+rVV10 gave after the learned potential's quench.", "known_error": "It was about 4% under the measured density in 32 chalcogenide glasses and films.", "g_per_cm3": 3.98}, "thermal_conductivity": {"method": "Calculated by the harmonic theory of Allen and Feldman, in r²SCAN+rVV10 without spin, by our plane-wave PAW DFT code. That relaxed the cell's atoms again at its volume, to 0.003 eV/Å, and found its force constants by perturbation theory, at 300 eV and Γ. They were interpolated to 4×4×4 wavevectors, with the long-ranged forces of the Born charges. A mode's diffusivity sums its couplings to the others by the heat flux, and we gave that sum's delta function a Gaussian's standard deviation of 0.44 meV, which is four spacings of the lower half of the modes. The modes have Bose–Einstein statistics, and the structure is frozen at every temperature. Anharmonicity, the long free paths of sound waves, any electrons' heat and a film's interfaces are left out.", "known_error": "It usually reads low, and it failed its check on changes. For about 35 chalcogenide glasses and films at room temperature, it gave a median of about 0.75 of the measured value, and 0.6 to 1.15 for eight in ten. Most bulk selenides read about 0.7, as did Ge₂Sb₂Te₅, the best-measured film, while one laboratory's films and two Te-rich glasses mostly read high. It followed the changes among bulk Ge–Ga–Se glasses, but among like tellurides it did worse than assuming none. Other temperatures are unchecked, and many such glasses soften or crystallise below 600 K.", "at_300_k_w_per_m_k": 0.148, "along_x_y_and_z_at_300_k_w_per_m_k": [0.156, 0.162, 0.126], "by_temperature_w_per_m_k": {"100 K": 0.131, "150 K": 0.14, "200 K": 0.144, "250 K": 0.147, "300 K": 0.148, "400 K": 0.15, "500 K": 0.15, "600 K": 0.151}}, "dielectric_response": {"method": "Perturbation theory in r²SCAN+rVV10 by our DFT code, on one shifted k-point, with the ions' part from the harmonic modes at Γ. One soft mode can dominate that part in a cell.", "known_error": "These weren't checked against measurements, and defect levels in a quenched cell's gap can inflate them. In 99 chalcogenide cells the electronic constant was a median 6% above that of a method in VASP, and the static one 9%.", "electronic_dielectric_constant": 6.5, "static_dielectric_constant": 9.88, "mean_born_charges_e": {"As": 1.71, "Se": -1.2, "Si": 2.31}}, "run_times": ["r²SCAN+rVV10 relaxation, perturbation theory with a field and Allen–Feldman sums in our DFT code (100 atoms): 1,003 s on 16 vCPUs (AMD EPYC)."]}